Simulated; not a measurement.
{"formula": "Sr2Ti6O13", "space_group": "C2/m", "property": "a calculation that gave no result", "of": {"calculation": "a core-hole calculation", "settings": {"element": "Ti", "functional": "r2scan+u"}}, "method": {"name": "a core-hole calculation in r²SCAN+U, for the crystal as relaxed in r²SCAN+U (U = 1.4 eV on Ti)", "program": "dft"}, "notes": ["The remaining notes are on the crystal's structure and ground state.", "r²SCAN+U can choose the wrong magnetic order, or give one to a crystal that really has none.", "A U can give moments to a compound with one d electron that really has none, as it does the metal SrVO₃, and VO₂, whose ions really pair."], "structure": {"cell": {"a": 14.824, "b": 3.894, "c": 9.112, "beta": 98.34}, "sites": [["Sr", "4i", 0.4514, 0, 0.2212], ["Ti", "4i", 0.1209, 0, 0.0982], ["Ti", "4i", 0.1644, 0, 0.4436], ["Ti", "4i", 0.2446, 0, 0.7746], ["O", "2a", 0, 0, 0], ["O", "4i", 0.0648, 0, 0.2995], ["O", "4i", 0.1249, 0, 0.6205], ["O", "4i", 0.1656, 0, 0.9152], ["O", "4i", 0.2362, 0, 0.2493], ["O", "4i", 0.3005, 0, 0.5692], ["O", "4i", 0.376, 0, 0.8863]], "relaxed_in": "r²SCAN+U (U = 1.4 eV on Ti)", "starting_structure": "a measured one from the Crystallography Open Database"}, "ground_state": {"method": "r²SCAN+U", "program": "dft", "energy_above_hull_meV_per_atom": 16, "magnetic_order": "antiferromagnetic"}, "notes_on_the_results": {"notes": ["The electrons did not reach self-consistency."]}, "run_times": {"this_calculation": ["r²SCAN+U single point (42 atoms, 16 k-points, spin-polarised): 21 s on 16 vCPUs (AMD EPYC).", "PBEsol+U DFPT permittivity and Born charges with their ground state (42 atoms, 75 k-points, 144-point k-mesh for the field's response in a reduced basis, spin-polarised): 20 min on 32 vCPUs (Intel Xeon).", "pydefect, image-charge correction: 2 s on 4 vCPUs (AMD EPYC).", "r²SCAN+U ΔSCF core-level binding energy from a ground state and a core-hole run, with its SCF unconverged (84 atoms, 8 k-points, spin-polarised): 12 min on 16 vCPUs (AMD EPYC).", "Together these used 14 vCPU-hours."]}}